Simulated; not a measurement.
{"formula": "La11Ru12C18", "space_group": "I-43m", "property": "relaxed structure and formation energy", "method": {"name": "r²SCAN", "program": "dft", "known_error": "On alloys and other crystals with few anions or none in our tests, it missed measured formation enthalpies by 0.05 eV per atom and volumes by 1.5% on average. Its competing phases and elements may have used any of our builds. Put on one zero, their energies agreed within 0.13 meV per atom in nine of ten, but about one magnetic run in fifty ended in another state."}, "notes": ["A learned potential took the relaxation's first steps, and DFT finished it. No distortion of lower symmetry was looked for, except any that an order of spins or orbitals brings, so the crystal may be unstable against one.", "The hull is built from a list of measured and predicted phases of these elements, in the same method. Most of those were relaxed by a learned potential and then loosely by DFT, which in a few left the potential's cell as it was.", "In our tests the cohesive energies of 22 transition metals missed by 0.4 eV per atom on average, and a compound carries its elements' errors in proportion.", "The states at the Fermi level are averaged over about 0.1 eV.", "A label such as La1 counts that element's sites, in the structure's order.", "The formation energy is relative to double hcp La, hcp Ru and graphite.", "Our list of phases has no other structure of this formula, so none was compared."], "values": {"formation_energy_eV_per_atom": -0.315, "energy_above_hull_meV_per_atom": 0, "cohesive_energy_eV_per_atom": 6.56, "band_gap_eV": 0.0, "states_at_fermi_level_per_eV_per_atom": 0.46, "unenhanced_sommerfeld_coefficient_mJ_per_K2_per_mol_of_atoms": 1.09, "density_g_per_cm3": 7.43, "volume_Å3_per_atom": 16.12, "magnetic_order": "none", "dimensions_of_bonding": 3, "is_polar": false, "nearest_neighbours_Å": {"C–C": 1.44, "Ru–C": 1.92, "La–C": 2.78, "La–Ru": 3.11}, "neighbours": {"La1": "12 Ru at 3.40 Å and 4 La at 3.78 Å", "La2": "6 C (3 at 2.85 and 3 at 2.86 Å), 9 Ru (3 at 3.38 and 6 at 3.48 Å) and 7 La (1 at 3.78 and 6 at 4.00 Å)", "La3": "8 C (4 at 2.78 and 4 at 2.84 Å), 4 Ru at 3.11 Å and 8 La (4 at 3.88 and 4 at 4.00 Å)", "Ru": "3 C (2 at 1.92 and 1 at 2.08 Å), 3 Ru (1 at 2.60 and 2 at 3.15 Å) and 6 La at 3.11 to 3.48 Å", "C1": "1 C at 1.44 Å, 2 Ru at 2.08 Å and 4 La at 2.84 Å", "C2": "2 Ru at 1.92 Å (111° apart) and 4 La (2 at 2.78, 1 at 2.85 and 1 at 2.86 Å)"}, "lowest_mixture_of_other_formulas": [{"formula": "La11Ru3C18", "space_group": "R-3", "share_of_atoms": 0.78, "formation_energy_eV_per_atom": -0.375, "structure_is_by_analogy": true}, {"formula": "Ru", "share_of_atoms": 0.22}], "energy_above_that_mixture_meV_per_atom": -23}, "structure": {"cell": {"a": 10.974}, "sites": [["La", "2a", 0, 0, 0], ["La", "8c", 0.1987, 0.1987, 0.1987], ["La", "12d", 0.25, 0.5, 0], ["Ru", "24g", 0.0837, 0.0837, 0.7135], ["C", "12e", 0.4344, 0, 0], ["C", "24g", 0.2485, 0.2485, 0.4491]], "relaxed_in": "r²SCAN", "before_relaxation": {"source": "a guess, made by putting other elements into another crystal's structure, and relaxing or resizing it with learned potentials", "space_group": "I-43m", "cell": {"a": 10.929}, "sites": [["La", "2a", 0, 0, 0], ["La", "8c", 0.2008, 0.2008, 0.2008], ["La", "12d", 0.25, 0.5, 0], ["Ru", "24g", 0.0843, 0.0843, 0.7172], ["C", "12e", 0.4367, 0, 0], ["C", "24g", 0.246, 0.246, 0.448]]}}, "notes_on_the_results": {"notes": ["Through its 6 C, La2 shares edges with 6 La and 3 Ru, and corners with 6 La (La–C–La 179°) and 6 Ru. Through its 8 C, La3 shares faces with 4 La, edges with 6 La and 4 Ru, and corners with 8 Ru. Through its 3 C, Ru shares edges with 3 La, and corners with 6 La and 3 Ru (Ru–C–Ru 77 to 111°).", "The relaxed crystal is itself among the listed phases, one built by analogy with a form of Th₁₁Ru₁₂C₁₈.", "No lower state came from starting with parallel or opposed spins."]}, "run_times": {"relaxation_and_ground_state": ["The learned potential PET-MAD, first guess at the structure, which DFT may not use (41 atoms): 9 s on 4 vCPUs (Intel Xeon).", "r²SCAN single point, 2 runs (41 atoms): 32 s (4×4×4 k-mesh, light settings) and 59 s (3×3×3 k-mesh, spin-polarised) on 4 vCPUs (Intel Xeon).", "r²SCAN single point, 10 runs: from 29 s to 3.5 min (both of those: 41 atoms, 4×4×4 k-mesh, spin-polarised, light settings) on 16 vCPUs (Intel Xeon), summing to 11 min.", "r²SCAN relaxation (41 atoms, 4×4×4 k-mesh, 8 steps): 47 s on 16 vCPUs (Intel Xeon).", "r²SCAN single point with band energies (41 atoms, 4×4×4 k-mesh, bands at 32 k-points): 34 s on 16 vCPUs (Intel Xeon).", "Together these used 3.5 vCPU-hours."]}}